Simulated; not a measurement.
{"formula": "MgPd3Al3", "space_group": "R-3m", "property": "relaxed structure and formation energy", "method": {"name": "r²SCAN", "program": "dft", "known_error": "On alloys and other crystals with few anions or none in our tests, it missed measured formation enthalpies by 0.05 eV per atom and volumes by 1.5% on average. Its competing phases and elements may have used any of our builds. Put on one zero, their energies agreed within 0.13 meV per atom in nine of ten, but about one magnetic run in fifty ended in another state."}, "notes": ["A learned potential took the relaxation's first steps, and DFT finished it. No distortion of lower symmetry was looked for, except any that an order of spins or orbitals brings, so the crystal may be unstable against one.", "The hull is built from a list of measured and predicted phases of these elements, in the same method. Most of those were relaxed by a learned potential and then loosely by DFT, which in a few left the potential's cell as it was.", "In our tests the cohesive energies of 22 transition metals missed by 0.4 eV per atom on average, and a compound carries its elements' errors in proportion.", "The states at the Fermi level are averaged over about 0.1 eV.", "The formation energy is relative to hcp Mg, fcc Pd (ferromagnetic in r²SCAN, unlike the real metal; the moments lower that metal by about 10 meV per Pd atom) and fcc Al.", "Our list of phases has no other structure of this formula, so none was compared."], "values": {"formation_energy_eV_per_atom": -0.708, "energy_above_hull_meV_per_atom": 110, "cohesive_energy_eV_per_atom": 4.25, "band_gap_eV": 0.0, "states_at_fermi_level_per_eV_per_atom": 0.41, "unenhanced_sommerfeld_coefficient_mJ_per_K2_per_mol_of_atoms": 0.97, "density_g_per_cm3": 6.27, "volume_Å3_per_atom": 16.06, "magnetic_order": "none", "dimensions_of_bonding": 3, "is_polar": false, "nearest_neighbours_Å": {"Pd–Al": 2.58, "Mg–Pd": 2.65}, "neighbours": {"Mg": "6 Pd at 2.65 Å and 6 Al at 3.04 Å", "Pd": "6 Al (2 at 2.58 and 4 at 2.65 Å), 2 Mg at 2.65 Å and 4 Pd at 3.04 Å [distorted cuboctahedron]", "Al": "6 Pd (2 at 2.58 and 4 at 2.65 Å), 4 Al at 3.04 Å and 2 Mg at 3.04 Å"}, "lowest_mixture_of_other_formulas": [{"formula": "PdAl", "space_group": "P2_13", "share_of_atoms": 0.476, "formation_energy_eV_per_atom": -0.926, "structure_is_from": "the Materials Project"}, {"formula": "Mg3Pd2Al", "space_group": "Fd-3m", "share_of_atoms": 0.286, "formation_energy_eV_per_atom": -0.647, "structure_is_by_analogy": true}, {"formula": "Pd2Al3", "space_group": "P-3m1", "share_of_atoms": 0.238, "formation_energy_eV_per_atom": -0.804, "structure_is_from": "the Materials Project"}], "energy_above_that_mixture_meV_per_atom": 110}, "structure": {"cell": {"a": 8.68, "c": 5.167}, "sites": [["Mg", "3a", 0, 0, 0], ["Pd", "9d", 0.5, 0, 0.5], ["Al", "9e", 0.5, 0, 0]], "relaxed_in": "r²SCAN", "before_relaxation": {"source": "a calculated one from the Alexandria database", "space_group": "R-3m", "cell": {"a": 8.766, "c": 5.193}, "sites": [["Mg", "3a", 0, 0, 0], ["Pd", "9d", 0.5, 0, 0.5], ["Al", "9e", 0.5, 0, 0]]}}, "notes_on_the_results": {"notes": ["No lower state came from starting with parallel spins."]}, "run_times": {"relaxation_and_ground_state": ["The learned potential PET-MAD, first guess at the structure, which DFT may not use (7 atoms): 13 s on 4 vCPUs (Intel Xeon).", "r²SCAN single point, 5 runs (7 atoms): from 6 s (7×7×7 k-mesh, light settings) to 12 s (10×10×10 k-mesh) on 4 vCPUs, summing to 43 s.", "r²SCAN relaxation (7 atoms, 7×7×7 k-mesh, 6 steps): 12 s on 4 vCPUs (Intel Xeon).", "r²SCAN relaxation (7 atoms, 10×10×10 k-mesh, 5 steps): 7 s on 16 vCPUs (AMD EPYC).", "r²SCAN single point with band energies (7 atoms, 8×8×8 k-mesh, bands at 249 k-points): 5 s on 16 vCPUs (AMD EPYC).", "Together these used 7.7 vCPU-minutes."]}}